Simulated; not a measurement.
{"title": "PH₃(g) → PH₂* + H*, at two bonded surface atoms (bare Ge and bare Ge) on otherwise H-covered Si(110)", "sort": "dissociative adsorption", "process": "epitaxy on Si from the vapour, or its doping, pretreatment or contamination", "equation": "PH₃(g) → PH₂* + H*", "surface": "H-covered Si(110): unreconstructed. Each dangling bond bears H, except at the reacting site. The site is two bonded surface atoms (Ge and Ge), which are bare. What it costs to uncover a site isn't counted. In the equation, * marks a group on the surface.", "molecules": ["phosphine"], "series": [{"series": "dissociative adsorption, as the site's atoms change (reaction: PH₃(g) → PH₂* + H*; crystal: Si; face: (110); cover of the other sites: H; site: two bonded surface atoms)", "what_changes": "the site's atoms", "here": "at two bonded surface atoms (bare Ge and bare Ge)"}, {"series": "dissociative adsorption, as the face changes (reaction: PH₃(g) → PH₂* + H*; crystal: Si; cover of the other sites: H; site's atoms: Ge and Ge)", "what_changes": "the face", "here": "(110), at two bonded surface atoms (bare Ge and bare Ge)"}, {"series": "dissociative adsorption, as the reaction changes (crystal: Si; face: (110); cover of the other sites: H; at two bonded surface atoms (bare Ge and bare Ge))", "what_changes": "the reaction", "here": "PH₃(g) → PH₂* + H*"}], "method": {"slab": "The slab has 5 atomic layers, and was built at the bulk's r²SCAN+rVV10 lattice constants. Its lowest layer is held, as is the underside's ending of H. The top's reconstruction and cover were chosen, and weren't tested against others. For this record DFT relaxed all but the 24 held atoms of the slab's 82 (Ge₂Si₅₈H₂₂), in a periodic cell of 11.53 by 10.87 Å at 90° (1.25 nm²) that is 25 Å high.", "dft": "Plane-wave PAW DFT in our DFT code, with a cutoff of 510 eV (around which the plane waves fade out), a 2×2 mesh of k-points shifted from Γ by 0.5 and 0.5 of a step, Gaussian smearing of 0.02 eV and a dipole correction. Each gas is one molecule in a box, at the same cutoff. Structures were converged on r²SCAN+rVV10's own forces, to 0.03 eV/Å unless a doubt says otherwise, by our optimiser, in which a learned potential only chooses the next point. Each energy is then a single point with a search for lower electronic states, magnetic ones included. The values in HSE06-D3(BJ), rev-vdW-DF2 and RPBE are such single points on r²SCAN+rVV10's structures, and not those methods' own minima or saddles. RPBE has no dispersion term, so can put a state that dispersion binds, as it does a large adsorbed molecule, far too high.", "search": "Paths were searched with the potential PET-MAD (PET-MAD-S 1.6, learned from r²SCAN without spin), with D3(BJ) added. From 2 choices of reacting atoms it relaxed 112 poses with the bonds half made, tried to climb from 16 of them to saddles, and drove the bonds from 10 other starts, and found 21 paths, repeats included. 3 of the lowest paths were then tried in DFT. The record gives one that runs downhill from the gas if there is one, and otherwise the lowest, preferring those without side reactions. Each saddle has a negative curvature in DFT, and was followed down on both sides. A lower path, or another reaction altogether, may exist. Any barrier between the gas and the path's start wasn't searched for in DFT.", "clusters": "A value “on a cluster” is the slab's in HSE06-D3(BJ), plus the named method's less HSE06-D3(BJ)'s on H15Ge2PSi4, which is cut from each structure around the reacting atoms, with H on its 10 cut bonds. A gas is its own cluster. Those runs are our DFT code's, all-electron and scalar-relativistic, with the functionals in x2c-TZVPPall with added diffuse functions, and with no counterpoise correction. CCSD(T) is on restricted Hartree–Fock orbitals, with a frozen core and frozen natural orbitals, in x2c-TZVPPall, and MP2 adds the step to x2c-QZVPPall with diffuse functions, without extrapolating. Whatever the cluster leaves out, such as most of a molecule's binding by dispersion, stays the hybrid's. As a test of the cut, the change from r²SCAN+rVV10 to HSE06-D3(BJ) in the barrier differs by 0.04 eV between cluster and slab, or 6% of that value.", "zero_point_terms": "They are harmonic, from the vibrations of 12 atoms at and around the reacting bonds, with all the others held. Each is for r²SCAN+rVV10's own states, and needn't suit a method whose value is between others.", "warnings": "The optimiser's points go through the program's interface for dynamics, which can warn of a trajectory's energy whenever the search jumps to an unrelated structure. A real change of electronic state at a given structure shows against its single point, and is then listed as a doubt."}, "known_errors": ["This sort of step missed our check against measurements. Against 3 measured activation energies of hydrides' and HCl's sticking on Si(001) and Ge(001), with zero-point terms added and the lowest of our mechanisms for each, r²SCAN+rVV10 was off by 0.33 eV on average (98% of their mean size), and too low in each. On the same structures the error was 0.26 eV (77%) in HSE06-D3(BJ), 0.21 eV (62%) in rev-vdW-DF2, 0.19 eV (57%) in RPBE. An apparent activation energy of sticking is only a rough measure of the saddle's energy from the gas.", "In 94 random steps of this kind, a second search with two to four times the tries found a path more than 0.1 eV lower, or one with no barrier, in 6, where barriers averaged 1.0 eV. Six slower ones hadn't ended, and neither search can find a mechanism that wasn't among its routes.", "On our structures, mostly of non-metals, VASP's single points repeated 133 of r²SCAN+rVV10's barriers to 0.008 eV on average (1% of their mean size), and 159 reaction energies to 0.012 eV (1%). A finer k-mesh moved such values by under 0.01 eV on average (under 1%), and by 0.17 eV at most.", "Energies are electronic ones, extrapolated to no smearing, with no zero-point, thermal or entropy terms and no spin–orbit coupling. They hold for this slab and coverage, and the slab's size wasn't varied for this case."], "reacting_bonds": {"site_and_mechanism": "PH₂ goes to a surface Ge atom and H to the other", "bonds_to_form": ["P83–Ge5", "H84–Ge2"], "bonds_to_break": ["P83–H84"]}, "outcome": "One saddle was found on the path.", "values": [{"quantity": "barrier", "definition": "The energy of the saddle less that of the path's start.", "eV": {"r²SCAN+rVV10": 0.75, "CCSD(T) on a cluster": 0.96, "HSE06-D3(BJ)": 0.87, "rev-vdW-DF2": 0.79, "RPBE": 0.78, "ωB97M-V on a cluster": 1.1}, "agreement": "The slab's 3 methods with dispersion span 0.12 eV, or 16% of r²SCAN+rVV10's value.", "zero_point_term_to_add_eV": {"r²SCAN+rVV10": -0.1}}, {"quantity": "saddle's energy from the gas", "definition": "The energy of the saddle less that of the reactants apart. It's negative where the saddle lies below the gas's level.", "eV": {"r²SCAN+rVV10": -0.14, "CCSD(T) on a cluster": 0.05, "HSE06-D3(BJ)": -0.15, "rev-vdW-DF2": 0.05, "RPBE": 0.56, "ωB97M-V on a cluster": 0.19}, "agreement": "The slab's 3 methods with dispersion disagree on the sign, and span 0.20 eV, or 143% of r²SCAN+rVV10's value. RPBE, without dispersion, has the opposite sign to r²SCAN+rVV10. CCSD(T) on a cluster has the opposite sign to r²SCAN+rVV10. ωB97M-V on a cluster has the opposite sign to r²SCAN+rVV10.", "zero_point_term_to_add_eV": {"r²SCAN+rVV10": -0.01}}, {"quantity": "reverse barrier", "definition": "The energy of the saddle less that of the path's end.", "eV": {"r²SCAN+rVV10": 1.59, "CCSD(T) on a cluster": 1.87, "HSE06-D3(BJ)": 1.67, "rev-vdW-DF2": 1.46, "RPBE": 1.47, "ωB97M-V on a cluster": 1.99}, "agreement": "The slab's 3 methods with dispersion span 0.21 eV, or 13% of r²SCAN+rVV10's value.", "zero_point_term_to_add_eV": {"r²SCAN+rVV10": -0.07}}, {"quantity": "adsorption energy", "definition": "The energy of the path's start less that of the reactants apart. It's negative where the gas binds. In that state Ge5–P83 formed already, though none of the step's bonds has parted. Only places near the reacting sites were searched.", "eV": {"r²SCAN+rVV10": -0.9, "CCSD(T) on a cluster": -0.91, "HSE06-D3(BJ)": -1.03, "rev-vdW-DF2": -0.74, "RPBE": -0.22, "ωB97M-V on a cluster": -0.91}, "agreement": "The slab's 3 methods with dispersion agree on the sign, and span 0.29 eV, or 32% of r²SCAN+rVV10's value. RPBE, without dispersion, has the same sign as r²SCAN+rVV10.", "zero_point_term_to_add_eV": {"r²SCAN+rVV10": 0.09}}, {"quantity": "reaction energy", "definition": "The energy of the path's end less that of the reactants apart. It's negative where the step releases energy. The product is the minimum in which this path ends, and may not be the lowest.", "eV": {"r²SCAN+rVV10": -1.74, "CCSD(T) on a cluster": -1.82, "HSE06-D3(BJ)": -1.82, "rev-vdW-DF2": -1.41, "RPBE": -0.91, "ωB97M-V on a cluster": -1.8}, "agreement": "The slab's 3 methods with dispersion agree on the sign, and span 0.41 eV, or 24% of r²SCAN+rVV10's value. RPBE, without dispersion, has the same sign as r²SCAN+rVV10.", "zero_point_term_to_add_eV": {"r²SCAN+rVV10": 0.06}}], "rate_constants": {"about": "log₁₀ of rates in s⁻¹ over one saddle at one site, by harmonic transition-state theory. Each takes its method's energies, and r²SCAN+rVV10's quantum vibrations of the atoms that the zero-point terms cover, with those under 50 cm⁻¹ raised to that. The spread is that of the methods with dispersion. It isn't the whole error, since tunnelling, other paths, anharmonic motion and the other atoms' entropy are left out. None is given where a barrier is too low for the theory, or from a molecule that the method binds by under 3kT. They haven't been checked against measurements, and aren't rates of growth or etching.", "tables": [{"of": "From the gas over the saddle. It's for a free site and an ideal gas at 1 Torr, and holds while adsorbed molecules mostly desorb again. None is given where they would mostly fill the site.", "rates": [{"celsius": 400, "log10_per_second": {"r²SCAN+rVV10": 2.9, "CCSD(T) on a cluster": 1.5, "HSE06-D3(BJ)": 3.0, "rev-vdW-DF2": 1.4, "RPBE": -2.4, "ωB97M-V on a cluster": 0.4}, "spread_in_decades": 2.6}, {"celsius": 600, "log10_per_second": {"r²SCAN+rVV10": 2.8, "CCSD(T) on a cluster": 1.7, "HSE06-D3(BJ)": 2.8, "rev-vdW-DF2": 1.6, "RPBE": -1.3, "ωB97M-V on a cluster": 0.9}, "spread_in_decades": 1.9}, {"celsius": 800, "log10_per_second": {"r²SCAN+rVV10": 2.7, "CCSD(T) on a cluster": 1.8, "HSE06-D3(BJ)": 2.8, "rev-vdW-DF2": 1.8, "RPBE": -0.6, "ωB97M-V on a cluster": 1.2}, "spread_in_decades": 1.6}, {"celsius": 1000, "log10_per_second": {"r²SCAN+rVV10": 2.7, "CCSD(T) on a cluster": 2.0, "HSE06-D3(BJ)": 2.8, "rev-vdW-DF2": 2.0, "RPBE": -0.1, "ωB97M-V on a cluster": 1.4}, "spread_in_decades": 1.4}]}, {"of": "From the path's start over the saddle. The molecule can desorb instead, so this doesn't rank gases by how readily they react.", "rates": [{"celsius": 400, "log10_per_second": {"r²SCAN+rVV10": 7.3, "CCSD(T) on a cluster": 5.7, "HSE06-D3(BJ)": 6.4, "rev-vdW-DF2": 7.0, "RPBE": null, "ωB97M-V on a cluster": 4.7}, "spread_in_decades": 2.6}, {"celsius": 600, "log10_per_second": {"r²SCAN+rVV10": 8.4, "CCSD(T) on a cluster": 7.3, "HSE06-D3(BJ)": 7.7, "rev-vdW-DF2": 8.2, "RPBE": null, "ωB97M-V on a cluster": 6.4}, "spread_in_decades": 2.0}, {"celsius": 800, "log10_per_second": {"r²SCAN+rVV10": 9.2, "CCSD(T) on a cluster": 8.2, "HSE06-D3(BJ)": 8.6, "rev-vdW-DF2": 9.0, "RPBE": null, "ωB97M-V on a cluster": 7.6}, "spread_in_decades": 1.6}, {"celsius": 1000, "log10_per_second": {"r²SCAN+rVV10": 9.7, "CCSD(T) on a cluster": 8.9, "HSE06-D3(BJ)": 9.2, "rev-vdW-DF2": 9.5, "RPBE": null, "ωB97M-V on a cluster": 8.3}, "spread_in_decades": 1.4}]}, {"of": "Backwards from the path's end over the saddle.", "rates": [{"celsius": 400, "log10_per_second": {"r²SCAN+rVV10": 1.2, "CCSD(T) on a cluster": -0.9, "HSE06-D3(BJ)": 0.7, "rev-vdW-DF2": 2.2, "RPBE": 2.1, "ωB97M-V on a cluster": -1.7}, "spread_in_decades": 3.9}, {"celsius": 600, "log10_per_second": {"r²SCAN+rVV10": 3.9, "CCSD(T) on a cluster": 2.3, "HSE06-D3(BJ)": 3.4, "rev-vdW-DF2": 4.6, "RPBE": 4.6, "ωB97M-V on a cluster": 1.6}, "spread_in_decades": 3.0}, {"celsius": 800, "log10_per_second": {"r²SCAN+rVV10": 5.6, "CCSD(T) on a cluster": 4.3, "HSE06-D3(BJ)": 5.2, "rev-vdW-DF2": 6.2, "RPBE": 6.1, "ωB97M-V on a cluster": 3.7}, "spread_in_decades": 2.5}, {"celsius": 1000, "log10_per_second": {"r²SCAN+rVV10": 6.7, "CCSD(T) on a cluster": 5.6, "HSE06-D3(BJ)": 6.4, "rev-vdW-DF2": 7.2, "RPBE": 7.2, "ωB97M-V on a cluster": 5.2}, "spread_in_decades": 2.0}]}]}, "states": {"about": "All of these are r²SCAN+rVV10's, unless a key names another method. An atom's number is its place in the cell, and a bonded neighbour is any atom within about 1.3 times the sum of the covalent radii, which at a saddle can be a mere contact. Energies count from the surface before the step, with any arriving gas far away. An imaginary wavenumber is from DFT's curvature along a direction that the optimiser's model gave, so its size is a lower limit. Stiff vibrations are the harmonic ones above 1300 cm⁻¹, of the atoms around the reacting bonds alone. Bader's charges are left out where their basins were doubtful, and on a slab with covalent bonds between like atoms, where their signs can mislead. Löwdin's are on another scale, and are too positive by the electrons that their orbitals miss, as their mean shows. A slab's gap and edges are those of the whole thin slab at its k-points, surface states and underside included, so they aren't the material's own. Those points omit Γ, so they can overstate even the slab's gap, and serve only to compare states. Where a molecule has no bound empty level, its LUMO is a state of its box. The dipole is the whole cell's, and is positive where its positive end is on top.", "in_order": [{"state": "the surface before the step", "is": "a minimum", "stiff_vibrations_per_cm": [2131, 2157], "bonded_neighbours_Å": {"Ge2": "Ge5 2.40, Si4 2.44, Si14 2.52", "Ge5": "Si3 2.38, Si17 2.38, Ge2 2.40"}, "loewdin_charges_e": {"Ge2": -0.13, "Ge5": 0.16, "mean of all atoms": 0.04}, "gap_eV": {"r²SCAN+rVV10": 1.15, "HSE06-D3(BJ)": 1.58}, "band_edges_from_the_vacuum_eV": {"r²SCAN+rVV10": {"highest_filled": -5.23, "lowest_empty": -4.08}, "HSE06-D3(BJ)": {"highest_filled": -5.43, "lowest_empty": -3.86}}, "dipole_e_Å": -0.05}, {"state": "the arriving gas", "is": "a molecule of PH₃", "lengths_Å": {"P83–H84": 1.42}, "stiff_vibrations_per_cm": [2395, 2403, 2405], "bonded_neighbours_Å": {"P83": "H84 1.42, H85 1.42, H86 1.42", "H84": "P83 1.42"}, "loewdin_charges_e": {"P83": 0.06, "H84": 0.04, "mean of all atoms": 0.05}, "homo_lumo_gap_eV": {"r²SCAN+rVV10": 6.77, "HSE06-D3(BJ)": 6.92}}, {"state": "the path's start", "is": "a minimum", "energy_eV": -0.9, "lengths_Å": {"P83–Ge5": 2.4, "H84–Ge2": 3.59, "P83–H84": 1.41}, "stiff_vibrations_per_cm": [2102, 2133, 2431, 2457, 2468], "bonded_neighbours_Å": {"Ge2": "Si4 2.43, Si14 2.45, Ge5 2.47", "Ge5": "Si3 2.39, Si17 2.40, P83 2.40, Ge2 2.47", "P83": "H84 1.41, H85 1.41, H86 1.41, Ge5 2.40", "H84": "P83 1.41"}, "loewdin_charges_e": {"Ge2": -0.24, "Ge5": 0.03, "P83": 0.44, "H84": 0.07, "mean of all atoms": 0.04}, "gap_eV": {"r²SCAN+rVV10": 1.86, "HSE06-D3(BJ)": 2.28}, "dipole_e_Å": 0.42}, {"state": "the saddle", "is": "a saddle", "energy_eV": -0.14, "lengths_Å": {"P83–Ge5": 2.34, "H84–Ge2": 1.96, "P83–H84": 1.65}, "angles_deg": {"H84–P83–Ge5": 81, "P83–H84–Ge2": 117}, "imaginary_wavenumber_per_cm": 881, "stiff_vibrations_per_cm": [2120, 2140, 2300, 2465], "bonded_neighbours_Å": {"Ge2": "H84 1.96, Si4 2.40, Si14 2.41, Ge5 2.46", "Ge5": "P83 2.34, Si17 2.36, Si3 2.37, Ge2 2.46", "P83": "H85 1.41, H86 1.43, H84 1.65, Ge5 2.34", "H84": "P83 1.65, Ge2 1.96"}, "loewdin_charges_e": {"Ge2": -0.2, "Ge5": 0.01, "P83": 0.24, "H84": 0.06, "mean of all atoms": 0.04}, "gap_eV": {"r²SCAN+rVV10": 1.94, "HSE06-D3(BJ)": 2.35}, "dipole_e_Å": 0.21}, {"state": "the path's end", "is": "a minimum", "energy_eV": -1.74, "lengths_Å": {"P83–Ge5": 2.35, "H84–Ge2": 1.54, "P83–H84": 3.87}, "stiff_vibrations_per_cm": [2054, 2148, 2152, 2378, 2410], "bonded_neighbours_Å": {"Ge2": "H84 1.54, Si4 2.37, Si14 2.38, Ge5 2.42", "Ge5": "P83 2.35, Si3 2.37, Si17 2.40, Ge2 2.42", "P83": "H86 1.42, H85 1.42, Ge5 2.35", "H84": "Ge2 1.54"}, "loewdin_charges_e": {"Ge2": 0.03, "Ge5": 0.04, "P83": 0.02, "H84": -0.02, "mean of all atoms": 0.04}, "gap_eV": {"r²SCAN+rVV10": 2.04, "HSE06-D3(BJ)": 2.47}, "dipole_e_Å": -0.08}]}, "structures": {"about": "Positions in Å of the reacting groups and the atoms that hold them, with the vacuum along +z. The slab is periodic in its plane, so two bonded atoms may be printed a cell apart. The minima and saddles are r²SCAN+rVV10's.", "the path's start": "Ge2 3.74 1.02 15.29; Si3 7.73 1.32 14.84; Si4 1.99 2.65 14.89; Ge5 5.65 2.48 14.70; Si14 3.83 0.05 13.05; Si17 5.76 4.12 12.95; P83 5.90 3.53 16.84; H84 5.83 2.51 17.81; H85 4.88 4.40 17.29; H86 7.05 4.23 17.24", "the saddle": "Ge2 3.80 1.16 15.11; Si3 7.72 1.32 14.84; Si4 1.95 2.68 14.87; Ge5 5.73 2.61 14.70; Si14 3.82 -0.03 13.01; Si17 5.77 4.17 12.93; P83 5.38 3.04 16.97; H84 4.58 1.61 16.85; H85 4.29 3.92 17.08; H86 6.32 3.72 17.81", "the path's end": "Ge2 3.81 1.32 14.90; Si3 7.72 1.32 14.88; Si4 1.89 2.72 14.89; Ge5 5.79 2.70 14.95; Si14 3.84 -0.04 12.94; Si17 5.76 4.10 13.01; P83 5.75 3.61 17.11; H84 3.79 0.42 16.15; H85 4.34 3.80 17.11; H86 5.99 4.96 16.75"}, "run_times": ["relaxations with the learned potential PET-MAD and D3(BJ) (82 atoms): 38 s on 8 vCPUs (Intel Xeon).", "search for the step's paths with the learned potential PET-MAD and D3(BJ) (86 atoms): 1,345 s on 16 vCPUs (AMD EPYC).", "r²SCAN+rVV10 relaxation in our DFT code, with the learned potential PET-MAD choosing the steps, 4 runs (82 to 86 atoms): 43 to 81 s each on 16 vCPUs (AMD EPYC).", "r²SCAN+rVV10 single point in our DFT code, with a search for lower electronic states, 7 runs (82 to 86 atoms): 76 to 116 s each on 16 vCPUs (AMD EPYC, Intel Xeon).", "r²SCAN+rVV10 relaxation of a molecule in our DFT code, with the learned potential PET-MAD choosing the steps, 2 runs (4 atoms): 12 to 22 s each on 8 vCPUs (AMD EPYC).", "r²SCAN+rVV10 single point of a molecule in our DFT code, with a search for lower electronic states (4 atoms): 16 s on 8 vCPUs (AMD EPYC).", "r²SCAN+rVV10 search for saddles and their ends in our DFT code, with the learned potential PET-MAD choosing the steps (86 atoms): 1,863 s on 16 vCPUs (AMD EPYC).", "rev-vdW-DF2 single point of a molecule in our DFT code, with a search for lower electronic states (4 atoms): 9 s on 8 vCPUs (AMD EPYC).", "RPBE single point of a molecule in our DFT code, with a search for lower electronic states (4 atoms): 6 s on 8 vCPUs (AMD EPYC).", "HSE06-D3(BJ) single point of a molecule in our DFT code, with a search for lower electronic states (4 atoms): 10 s on 8 vCPUs (AMD EPYC).", "rev-vdW-DF2 single point in our DFT code, with a search for lower electronic states (82 atoms): 58 s on 16 vCPUs (Intel Xeon).", "RPBE single point in our DFT code, with a search for lower electronic states (82 atoms): 44 s on 16 vCPUs (AMD EPYC).", "HSE06-D3(BJ) single point in our DFT code, with a search for lower electronic states (82 atoms): 13 s on one H200.", "rev-vdW-DF2 single points on 3 structures in our DFT code, with a search for lower electronic states (86 atoms): 193 s on 16 vCPUs (AMD EPYC).", "RPBE single points on 3 structures in our DFT code, with a search for lower electronic states (86 atoms): 147 s on 16 vCPUs (AMD EPYC).", "HSE06-D3(BJ) single points on 3 structures in our DFT code, with a search for lower electronic states (86 atoms): 39 s on one H200.", "r²SCAN+rVV10 force constants by finite differences in our DFT code, 4 runs (82 to 86 atoms): 371 to 742 s each on 16 vCPUs (AMD EPYC).", "r²SCAN+rVV10 force constants by finite differences in our DFT code (4 atoms): 36 s on 8 vCPUs (AMD EPYC).", "single points of a molecule or a capped cluster in HSE06-D3(BJ), ωB97M-V, r²SCAN+rVV10, in a triple-zeta basis, in our DFT code, 5 runs (4 to 22 atoms): 3 to 37 s each on 8 vCPUs (AMD EPYC, Intel Xeon).", "CCSD(T) of a molecule or a capped cluster in a triple-zeta basis, with MP2 in a quadruple-zeta one, in our DFT code, 4 runs (18 to 22 atoms): 79 to 270 s each on 16 vCPUs (AMD EPYC, Intel Xeon).", "CCSD(T) of a molecule or a capped cluster in a triple-zeta basis, with MP2 in a quadruple-zeta one, in our DFT code (4 atoms): 3 s on 8 vCPUs (AMD EPYC)."]}